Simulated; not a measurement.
{"formula": "NbPd4Cu5", "space_group": "P-1", "property": "electric field gradients and quadrupole couplings", "method": {"name": "r²SCAN", "program": "our DFT code", "known_error": "In our tests on 74 crystals, 83 quadrupole couplings of various elements lay typically 10% from the measured ones, and within 25% four times in five, though small ones can be far off."}, "notes": ["The gradients are for atoms at rest. Vzz is the tensor's principal value of largest size. A coupling is the size of eQVzz/h, for the isotope's tabulated quadrupole moment Q (Stone, IAEA, INDC(NDS)-0833, 2021). A site's number counts its element's sites in the structure's order."], "caution": "Some of these results are doubtful; see the notes after them.", "structure": {"cell": {"a": 4.574, "b": 5.323, "c": 6.058, "alpha": 76.84, "beta": 74.34, "gamma": 75.47}, "sites": [["Nb", "1a", 0, 0, 0], ["Pd", "2i", 0.188, 0.2995, 0.6087], ["Pd", "2i", 0.3844, 0.1043, 0.2057], ["Cu", "1c", 0, 0.5, 0], ["Cu", "2i", 0.2115, 0.788, 0.5973], ["Cu", "2i", 0.4139, 0.5939, 0.1918]], "relaxed_in": "r²SCAN", "starting_structure": "a calculated one from the Alexandria database"}, "values": {"sites": {"Nb": {"Vzz_1e21_V_per_m2": 3.64, "asymmetry": 0.91, "isotope": "93Nb", "quadrupole_coupling_size_MHz": 28.2, "highest_NQR_line_MHz": 4.37}, "Pd1": {"Vzz_1e21_V_per_m2": 9.09, "asymmetry": 0.22, "isotope": "105Pd", "quadrupole_coupling_size_MHz": 145, "highest_NQR_line_MHz": 43.1}, "Pd2": {"Vzz_1e21_V_per_m2": 7.67, "asymmetry": 0.2, "isotope": "105Pd", "quadrupole_coupling_size_MHz": 122, "highest_NQR_line_MHz": 36.4}, "Cu1": {"Vzz_1e21_V_per_m2": 4.67, "asymmetry": 0.1, "Vzz_axis": "towards a neighbouring Nb", "isotope": "63Cu", "quadrupole_coupling_size_MHz": 24.9, "highest_NQR_line_MHz": 12.4}, "Cu2": {"Vzz_1e21_V_per_m2": 3.14, "asymmetry": 0.42, "Vzz_axis": "along its bonds to Cu and Nb", "isotope": "63Cu", "quadrupole_coupling_size_MHz": 16.7, "highest_NQR_line_MHz": 8.59}, "Cu3": {"Vzz_1e21_V_per_m2": 2.63, "asymmetry": 0.49, "Vzz_axis": "along its bonds to Cu and Nb", "isotope": "63Cu", "quadrupole_coupling_size_MHz": 14.0, "highest_NQR_line_MHz": 7.27}}}, "ground_state": {"method": "r²SCAN", "program": "our DFT code", "energy_above_hull_meV_per_atom": 69, "magnetic_order": "none"}, "notes_on_the_results": {"notes": ["By Löwdin's projections, Cu1's d orbitals hold 9.72 electrons, and dxy + dx²−y² − (dxz + dyz)/2 − dz² is +0.08, with z along the axis of Vzz; Cu2's d orbitals hold 9.76 electrons, and dxy + dx²−y² − (dxz + dyz)/2 − dz² is +0.05, with z along the axis of Vzz; Cu3's d orbitals hold 9.77 electrons, and dxy + dx²−y² − (dxz + dyz)/2 − dz² is +0.05, with z along the axis of Vzz. These counts move charge from anions to cations, so they compare only between sites with like neighbours, and to about 0.03 electron. A positive imbalance makes Vzz more positive, but uneven p orbitals, which aren't counted, often outweigh it.", "The gradient at Pd1 and Pd2 is what is left of large parts that cancel. In our repeats of gradients over 0.3 × 10²¹ V/m² that passed our other checks, our DFT code's and VASP's sizes differed by over a quarter at 3 of 36 sites of Pd and 12 of 55 of Pt.", "At Nb, Pd1 and Pd2, a coarser mesh of k-points may change the gradient by up to a quarter, or by 0.04 × 10²¹ V/m² where it is small.", "Where the asymmetry is near 1, Vzz's sign and axis say little."]}, "run_times": {"this_property": ["Our DFT code, r²SCAN single point with electric field gradients, 2 runs (10 atoms): 42 s (1,386 k-points) and 1.9 min (3,024 k-points) on 16 vCPUs (AMD EPYC).", "Our DFT code, r²SCAN single point (10 atoms, 672 k-points): 31 s on 16 vCPUs (AMD EPYC).", "Together these used 50 vCPU-minutes."]}}